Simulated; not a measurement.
{"formula": "Rb4PuO5", "space_group": "I4", "property": "magnetic ground state among collinear orders", "method": {"name": "r²SCAN", "program": "dft", "known_error": "On compounds of Ce, Yb and the actinides in our tests, it told rightly whether a magnet has a net moment or is an antiferromagnet in 29 of 41, and gave moments to 30 of 43 that have no magnetic order."}, "notes": ["The moments are spins alone, and a site's is that within a sphere whose radius is about 0.4 of its atom's shortest bond.", "A label such as O1 counts that element's sites, in the structure's order.", "The values with spin–orbit coupling rest on a further run, with no atom moved and the spins started along c. All the others leave it out. A small change in an actinide's spin doesn't show that the coupling matters little.", "A partly filled 5f shell has several states in r²SCAN, and a calculation can end in one that is up to 0.1 eV per atom above the lowest, with another gap and another ranking of the magnetic orders.", "The moments on plutonium are the spins alone, without the orbital moment, which opposes the spin and is usually as large or larger. The real moments on plutonium, and their order, may be quite different, or they may vanish.", "r²SCAN puts the filled 5f levels of plutonium too high and the empty ones too low, so the real gap may be much wider than r²SCAN's, as it was by 1.5 to 2 eV in our tests of three dioxides."], "caution": "Some of these results are doubtful; see the notes after them.", "values": {"magnetic_order": "antiferromagnetic", "kind_of_order_is_decided_in_this_method": true, "net_moment_μB_per_formula_unit": 0.0, "site_moments_μB": {"Pu": [1.89, -1.89], "O1": [0.03, -0.03], "O2": [0.09, -0.09]}, "with_spin_orbit": {"sizes_of_spin_moments_μB": {"Pu": 1.67}}, "without_it_on_the_same_k_points": {"sizes_of_spin_moments_μB": {"Pu": 1.89}}, "list_of_orders": [{"order": "the ground state's order (spins opposed in all of the Pu–Pu pairs at 5.79 Å and half at 6.67 Å)", "energy_meV_per_magnetic_atom": -3.5}, {"order": "parallel spins", "energy_meV_per_magnetic_atom": 0}, {"order": "spins opposed in none of the Pu–Pu pairs at 5.79 Å and half at 6.67 Å", "energy_meV_per_magnetic_atom": 0.1}, {"order": "spins opposed in none of the Pu–Pu pairs at 5.79 Å and all at 6.67 Å", "energy_meV_per_magnetic_atom": 0.2}]}, "structure": {"cell": {"a": 8.498, "c": 5.788}, "sites": [["Rb", "8c", 0.0905, 0.2983, 0], ["Pu", "2a", 0, 0, 0.4776], ["O", "2a", 0, 0, 0.1209], ["O", "8c", 0.0749, 0.2225, 0.5039]], "relaxed_in": "r²SCAN", "starting_structure": "a calculated one from the Alexandria database"}, "ground_state": {"method": "r²SCAN", "program": "dft", "energy_above_hull_meV_per_atom": 20}, "notes_on_the_results": {"notes": ["By their coarse meshes of k-points, the list's energies can be several meV off.", "Another structure of this formula, one built by analogy with a form of Tl₄PuO₅, in space group I4/m, lies 17 meV per atom below the crystal.", "Spins are opposed in all of the Pu–Pu pairs at 5.79 Å and in half at 6.67 Å. The spins form alternating (101) layers, 4.8 Å apart.", "This is the lowest state found from five collinear starts. The list's distances and energies, per Pu, are from rougher runs with fewer k-points, on the structure relaxed from parallel spins. With the full k-points, and relaxed only where that promised a gain, this state lies 3.5 meV per Pu below parallel spins. Relaxing this order promised next to no gain, so its structure is the one to which the parallel start relaxed. The list leaves out the state without moments, which lies at +745."]}}